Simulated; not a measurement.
{"formula": "Sr2YScS4", "space_group": "P2/m", "property": "relaxed structure and formation energy", "method": {"name": "r²SCAN", "program": "dft", "known_error": "On compounds other than oxides and halides in our tests, it missed measured formation enthalpies by 0.06 eV per atom and volumes by 1.6% on average. Its competing phases and elements may have used any of our builds. Put on one zero, their energies agreed within 0.13 meV per atom in nine of ten, but about one magnetic run in fifty ended in another state."}, "notes": ["A learned potential took the relaxation's first steps, and DFT finished it. No distortion of lower symmetry was looked for, except any that an order of spins or orbitals brings, so the crystal may be unstable against one.", "The hull is built from a list of measured and predicted phases of these elements, in the same method. Most of those were relaxed by a learned potential and then loosely by DFT, which in a few left the potential's cell as it was.", "In our tests the cohesive energies of 22 transition metals missed by 0.4 eV per atom on average, and a compound carries its elements' errors in proportion.", "The states at the Fermi level are averaged over about 0.1 eV.", "A label such as Sr1 counts that element's sites, in the structure's order.", "Our list of phases has no other structure of this formula, so none was compared."], "structure": {"cell": {"a": 6.871, "b": 3.975, "c": 7.073, "beta": 108.91}, "sites": [["Sr", "1a", 0, 0, 0], ["Sr", "1e", 0.5, 0.5, 0], ["Y", "1f", 0, 0.5, 0.5], ["Sc", "1g", 0.5, 0, 0.5], ["S", "2m", 0.249, 0, 0.7253], ["S", "2n", 0.2665, 0.5, 0.2792]], "relaxed_in": "r²SCAN", "before_relaxation": {"source": "a calculated one from the Alexandria database", "space_group": "P2/m", "cell": {"a": 6.889, "b": 3.988, "c": 7.093, "beta": 108.97}, "sites": [["Sr", "1a", 0, 0, 0], ["Sr", "1e", 0.5, 0.5, 0], ["Y", "1f", 0, 0.5, 0.5], ["Sc", "1g", 0.5, 0, 0.5], ["S", "2m", 0.2493, 0, 0.7253], ["S", "2n", 0.2668, 0.5, 0.2795]]}}, "values": {"formation_energy_eV_per_atom": -2.262, "energy_above_hull_meV_per_atom": 67, "cohesive_energy_eV_per_atom": 5.21, "band_gap_eV": 0.0, "states_at_fermi_level_per_eV_per_atom": 0.4, "unenhanced_sommerfeld_coefficient_mJ_per_K2_per_mol_of_atoms": 0.94, "density_g_per_cm3": 3.97, "volume_Å3_per_atom": 22.84, "magnetic_order": "none", "dimensions_of_bonding": 3, "is_polar": false, "nearest_neighbours_Å": {"Sc–S": 2.7, "Y–S": 2.76, "Sr–S": 2.92}, "neighbours": {"Sr1": "6 S at 2.98 Å [SrS₆ octahedron, angles 84 to 96°]", "Sr2": "6 S at 2.92 Å [SrS₆ octahedron, angles 83 to 97°]", "Y": "6 S (2 at 2.76 and 4 at 2.77 Å) [YS₆ octahedron, angles 86 to 94°]", "Sc": "6 S (2 at 2.70 and 4 at 2.71 Å) [ScS₆ octahedron, angles 86 to 94°]", "S1": "1 Sc at 2.70 Å, 2 Y at 2.77 Å and 3 Sr (2 at 2.92 and 1 at 2.98 Å)", "S2": "2 Sc at 2.71 Å, 1 Y at 2.76 Å and 3 Sr (1 at 2.92 and 2 at 2.98 Å)"}, "shortest_distances_of_other_pairs_Å": {"Sr–Sr": 3.97, "Y–Sc": 3.97, "Y–Y": 3.98, "Sc–Sc": 3.98}, "lowest_mixture_of_other_formulas": [{"formula": "SrS", "space_group": "Fm-3m", "share_of_atoms": 0.5, "formation_energy_eV_per_atom": -2.464, "structure_is_from": "the Materials Project"}, {"formula": "ScS", "space_group": "P6_3/mmc", "share_of_atoms": 0.25, "formation_energy_eV_per_atom": -2.123, "structure_is_by_analogy": true}, {"formula": "YS", "space_group": "Fm-3m", "share_of_atoms": 0.25, "formation_energy_eV_per_atom": -2.264, "structure_is_from": "the Materials Project"}], "energy_above_that_mixture_meV_per_atom": 67}, "notes_on_the_results": {"notes": ["Through its 6 S, Sr1 shares edges with 6 Sr, 4 Y and 2 Sc, and corners with 6 Sc. Through its 6 S, Sr2 shares edges with 6 Sr, 2 Y and 4 Sc, and corners with 6 Y. Through its 6 S, Y shares edges with 6 Sr, 2 Y and 4 Sc, and corners with 6 Sr. Through its 6 S, Sc shares edges with 6 Sr, 4 Y and 2 Sc, and corners with 6 Sr.", "The formation energy is relative to fcc Sr (ferromagnetic in r²SCAN, unlike the real metal; the moments lower that metal by about 8 meV per Sr atom), hcp Y (ferromagnetic in r²SCAN, unlike the real metal; the moments lower that metal by about 40 meV per Y atom), hcp Sc (ferromagnetic in r²SCAN, unlike the real metal; the moments lower that metal by about 40 meV per Sc atom) and orthorhombic S₈.", "No lower state came from starting with parallel or opposed spins. The first, coarse run had moments, which died in the relaxation."]}, "run_times": {"relaxation_and_ground_state": ["The learned potential PET-MAD, first guess at the structure, which DFT may not use (8 atoms): 11 s on 4 vCPUs (Intel Xeon).", "r²SCAN single point, 9 runs (8 atoms): from 8 s (200 k-points, light settings) to 23 s (168 k-points, spin-polarised, light settings) on 4 vCPUs, summing to 2.1 min.", "r²SCAN single point, 5 runs: from 8 s (8 atoms, 480 k-points) to 11 s (16 atoms, 100 k-points, spin-polarised, light settings) on 16 vCPUs (AMD EPYC), summing to 49 s.", "r²SCAN relaxation, 2 runs (8 atoms, 240 k-points, spin-polarised, 4 steps): 13 to 16 s each on 16 vCPUs (AMD EPYC).", "r²SCAN single point with band energies (8 atoms, 240 k-points, bands at 354 k-points): 10 s on 16 vCPUs (AMD EPYC).", "Together these used 33 vCPU-minutes."]}}